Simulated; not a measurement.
{"formula": "Sr2NiRh3", "space_group": "R-3m", "property": "Bader charges", "method": {"name": "r²SCAN, with Bader's analysis of the density", "program": "our DFT code", "known_error": "In our tests on over 100 crystals, our DFT code's and VASP's mean charges of an element differed by 0.01 e in the median, and by about 0.3 e at most, in perchlorates, where our DFT code's match a calculation with all the electrons."}, "notes": ["A Bader charge is not an oxidation state: in a salt it's usually smaller, and in an alloy it also counts how the atoms share the space.", "Our own script averages the atoms' charges, and gives any maximum of the density on a bond between two like atoms of a non-metal or metalloid to those atoms.", "Electrons between the atoms, as in an electride, count as an atom's unless the density has a maximum there."], "caution": "The crystal's structure or ground state is in some doubt; see the notes after the results.", "values": {"mean_charges_e": {"Sr": 1.26, "Ni": -0.26, "Rh": -0.76}, "mean_basin_volumes_Å3": {"Sr": 16.5, "Ni": 15.6, "Rh": 20.6}}, "structure": {"cell": {"a": 5.444, "c": 12.891}, "sites": [["Sr", "6c", 0, 0, 0.375], ["Ni", "3a", 0, 0, 0], ["Rh", "9d", 0.5, 0, 0.5]], "relaxed_in": "r²SCAN", "starting_structure": "a calculated one from the Alexandria database"}, "ground_state": {"method": "r²SCAN", "program": "our DFT code", "energy_above_hull_meV_per_atom": 10, "magnetic_order": "ferrimagnetic"}, "notes_on_the_results": {"notes": ["The remaining notes are on the crystal's structure and ground state.", "DFT often gives a metal weak moments that the real one lacks, so this one's may not be real."]}, "run_times": {"this_property": ["Our DFT code, r²SCAN single point with Bader charges (12 atoms, 512 k-points, spin-polarised): 2.2 min on 16 vCPUs (AMD EPYC)."]}}